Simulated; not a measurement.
{"property": "binding of a point defect to a dislocation", "host": "Ge", "host_structure": "diamond-cubic", "dislocation": "30° Shockley partial", "burgers_vector": "1/6⟨112⟩, 2.32 Å long", "line": "⟨110⟩", "glide_plane": "{111}", "form": "glide set, with its core atoms paired along the line", "defect": "Ga in place of Ge", "series": ["Substitutes for Ge, and its vacancy, at the 30° Shockley partial in Ge, by defect", "Ga in place of Ge at the dislocations of Ge, by dislocation", "Substitutional Ga at the 30° Shockley partial in diamond-cubic elements, by host"], "definition": "The defect's energy in the perfect crystal less that at its best place found at the core, each over the same cell without it, so that a positive value means attraction. The defect is defined by the atoms added and removed, and may take any shape. The main value has the Fermi level at the middle of each method's own gap, and on each side the charge that HSE06 makes stable there, among those found. The cores' own bands keep their filling.", "cell": "A periodic cell of 576 atoms, 16.1 Å long along the line, has two straight dislocations of opposite sign, joined by a ribbon of intrinsic stacking fault. Each lies 19 Å from the nearest other, and the cell was strained to cancel its mean stress, except along the line. One dislocation takes the defect.", "method": "Plane-wave PAW DFT in our DFT code, at 0 K, with no vibrations or spin–orbit coupling. Every run has a cutoff of 330 eV (the middle of its fade, and below the program's default for many elements), with our DFT code's larger frozen core for Ge, and Gaussian smearing of 0.01 eV. r²SCAN relaxed the structures, at its own lattice. The values in HSE06 and a dielectric-dependent r²SCAN hybrid (5.6% exact exchange, which is 1/ε∞ in r²SCAN) are single points on those. Each supercell's energy follows our DFT code's search for lower electronic states, magnetic ones included. The reference is a perfect supercell of 576 atoms with the same length along the line. Forces are under 0.02 eV/Å, at the k-point (¼, ¼, ¼). Charged cells have Kumagai and Oba's correction, with r²SCAN's static permittivity (a mean of 17.7), and the two cells are aligned by the potential at the atoms farthest from the cores. A charge counts only where our own test finds its carriers bound to the defect, and not spread through the cell or along a core. A carrier that only a hybrid's own relaxation would trap is missed.", "search": "At the core the learned potential PET-MAD made 79 relaxations, from unlike sites and from random leaps. At each charge of the main search another learned potential relaxed 59 starts. DFT relaxed 14 structures: the lowest of those and some sites picked for their strain or bonding, and at other charges its own lowest and some with a bond opened. The perfect crystal was searched likewise, with 3 in DFT.", "known_errors": "This kind of calculation missed its small check against measurements. In Si, r²SCAN binds neutral O 44% and neutral B 90% more strongly than measured, and neutral Au 53% more weakly, though measurements average over sites. A weaker check of sites, mostly against images of nitride alloys, passed with 9 of 10: in eight cases in GaN, AlN and diamond (four from one experiment) r²SCAN puts the solute on the observed side of the core, as its size alone would, and in GaN it picks the dislocation that gathers more Al, but not the one that gathers more Mg. Binding energies in other hosts, and the charge levels, are unchecked. In 15 repeats, a cell with 1.8 times the atoms changed r²SCAN's binding by 0.025 eV (3%) on average, and by up to 0.08 eV (20%) for a charged dopant in GaAs. In 5, a longer line changed it by 0.016 eV (1%) on average. In 29 random cases, two searches from different seeds, one twice as wide and neither with exchanges of atoms, gave main values within 0.05 eV in 25. For a vacancy and an interstitial in SiC they differed by 0.6 and 0.7 eV (19 and 66%). In 6 cases the energy at some charge differed by over 0.1 eV, so the other charges and the levels are less sure. On 67 bindings in 14 semiconductors, r²SCAN in VASP differed by 0.024 eV (2%) on average, and at most by 0.18 eV (43%), for Cu in InP. That leaves out five in which VASP ended in another spin state, and those in which it gave no value. In 58 tests of r²SCAN, PBEsol and RPBE on small cells, these settings gave forces within 0.5% of those at 600 eV with the default cores.", "doubts": ["Some of these results are doubtful; see the notes after them."], "charge": {"at_the_core": -1, "in_the_perfect_crystal": -1}, "binding_energy_eV": {"r²SCAN": 0.16, "HSE06": 0.19, "dielectric-dependent r²SCAN hybrid": 0.17}, "agreement": "All find attraction. They span 0.03 eV, or 17% of their mean size.", "by_charge": {"+1": {"r²SCAN at the core": "leaves holes in a band", "r²SCAN in the perfect crystal": "leaves holes in a band"}, "0": {"r²SCAN at the core": "leaves holes in a band", "r²SCAN in the perfect crystal": "leaves holes in a band"}, "−1": {"r²SCAN at the core": "4 Ge at 2.41–2.52 Å, 0.0 μB", "r²SCAN in the perfect crystal": "4 Ge at 2.43 Å, 0.0 μB", "binding_eV": {"r²SCAN": 0.16, "HSE06": 0.19}}}, "charge_levels": {"about": "Transitions between the charges that count, in eV above the perfect crystal's valence edge, so with no shallow, hydrogen-like ones. HSE06 has only the charges that r²SCAN makes stable in or near its gap, at the core or in the crystal. The core's are given only within the window in which the clean core stays neutral, as judged by the clean array's bands and by opening a bond to trap two carriers.", "r²SCAN": {"crystal's_gap": 0.34, "in_the_perfect_crystal": "none found", "window": [0.09, 0.23], "at_the_core": "none found", "binding_eV_with_the_Fermi_level_at_the_window's_ends": [0.16, 0.16]}, "HSE06": {"crystal's_gap": 0.77, "in_the_perfect_crystal": "none found", "window": [0.11, 0.61], "at_the_core": "none found", "binding_eV_with_the_Fermi_level_at_the_window's_ends": [0.19, 0.19]}}, "by_place": {"about": "r²SCAN's binding at each unlike place that it relaxed, with the charge −1 there and in the perfect crystal.", "columns": ["x from the core's middle (Å)", "y", "the clean site's volume (% over the crystal's)", "nearest atoms", "binding (eV)"], "rows": [[-0.5, -3.3, 5.8, "4 Ge at 2.41–2.52 Å", 0.16], [-0.5, -3.3, 4.3, "4 Ge at 2.41–2.53 Å", 0.16], [2.1, -0.1, 8.5, "4 Ge at 2.45–2.48 Å", 0.09], [-1.9, 0.0, 8.5, "4 Ge at 2.45–2.47 Å", 0.09], [11.2, -9.2, 0.1, "4 Ge at 2.43 Å", 0.01, "between the dislocations"], [0.2, 1.0, 1.7, "4 Ge at 2.38–2.56 Å", -0.05], [-1.1, 4.2, -4.8, "4 Ge at 2.38–2.43 Å", -0.18]]}, "structures_in_r²SCAN": {"about": "Of the main states. Atoms are given in Å from the guest, with z along the line, and at the core y normal to {111}. The crystal's nearest neighbours are 2.46 Å apart. A Löwdin charge depends on its basis, and suits only a comparison of the two places.", "clean_core": {"period_ang": 8.03, "in_8.03_ang_of_line": {"rings_of_3_4_5_or_7_atoms": {"5": 3}, "atoms_without_their_four_usual_neighbours": {}}, "shortest_and_longest_bonds_ang": {"Ge–Ge": [2.41, 2.57]}, "least_and_greatest_bond_angle_deg": [90, 126]}, "at_the_core": {"ang_from_the_core's_middle": 3.3, "side": "away from the extra half-plane (stretched)", "clean_site's_Voronoi_volume_percent_over_the_crystal's": 5.8, "clean_site's_neighbours": {"Ge": 4}, "electron's_potential_energy_at_the_clean_site_over_the_far_atoms'_eV": -0.11, "nearest_atoms": "4 Ge at 2.41–2.52 Å", "ang_off_its_site": 0.02, "host_atoms_that_moved_over_0.3_bonds": 0, "Lowdin_charge_e": -0.1, "moment_added_to_the_cell_muB": 0.0, "charge_correction_eV": 0.04, "atoms": ["Ga 0.00 0.00 0.00", "Ge -1.26 0.75 1.92", "Ge -0.01 -2.48 0.07", "Ge 2.34 0.75 0.44", "Ge -1.23 0.79 -2.06", "Ge 3.55 -0.09 -1.55", "Ge -1.59 3.18 1.57", "Ge -0.01 0.00 -4.00", "Ge 0.00 0.00 4.00", "Ge 1.15 -3.38 -1.88", "Ge -3.58 -0.08 1.87", "Ge -2.32 -3.37 -0.03", "Ge 1.16 -3.37 2.10", "Ge -3.56 -0.06 -2.17", "Ge 2.61 3.18 0.91", "Ge 3.57 -0.10 2.40", "Ge -1.43 3.20 -2.58", "Ge 2.39 0.72 -3.59"]}, "in_the_perfect_crystal": {"nearest_atoms": "4 Ge at 2.43 Å", "ang_off_its_site": 0.0, "host_atoms_that_moved_over_0.3_bonds": 0, "Lowdin_charge_e": -0.12, "moment_added_to_the_cell_muB": 0.0, "charge_correction_eV": 0.04, "atoms": ["Ga 0.00 0.00 0.00", "Ge 1.15 -0.81 1.98", "Ge 1.15 -0.81 -1.98", "Ge 0.00 2.43 0.00", "Ge -2.29 -0.81 0.00", "Ge 0.02 -0.01 4.01", "Ge 0.02 -0.01 -4.01", "Ge 1.17 -3.26 2.02", "Ge 3.46 -0.01 2.02", "Ge -1.15 3.29 1.99", "Ge -3.48 -0.01 1.99", "Ge -2.33 -3.26 0.00", "Ge 1.17 -3.26 -2.02", "Ge 2.30 3.29 0.00", "Ge 3.46 -0.01 -2.02", "Ge -3.48 -0.01 -1.99", "Ge -1.15 3.29 -1.99"]}}, "notes_on_the_results": {"doubts": ["Our DFT code warned of gap_may_close in HSE06 and the dielectric-dependent r²SCAN hybrid."]}, "run_times": ["r²SCAN relaxation of the host alone in the dipole's cell, with a search for lower electronic states, in our DFT code (576 atoms): 397 s on 32 vCPUs (AMD EPYC).", "a search of a defect's sites and shapes, with the learned potential PET-MAD, 2 runs (576 atoms): 139 to 255 s each on 16 vCPUs (AMD EPYC, Intel Xeon).", "r²SCAN relaxation of the defect in the dipole's cell, with a search for lower electronic states, in our DFT code, 14 runs (576 atoms): 375 to 849 s each on 32 vCPUs (AMD EPYC).", "relaxations with a learned potential, and not DFT, 6 runs (576 atoms): 4 to 8 s each on one shared H100.", "HSE06 single point of the defect in the dipole's cell, with a search for lower electronic states, in our DFT code (576 atoms): 52 s on one H100.", "HSE06 single point of the host alone in the dipole's cell, with a search for lower electronic states, in our DFT code (576 atoms): 48 s on one H200.", "r²SCAN relaxation of carriers that the clean core traps, in the dipole's cell, with a search for lower electronic states, in our DFT code, 2 runs (576 atoms): 408 to 462 s each on 32 vCPUs (AMD EPYC).", "dielectric-dependent r²SCAN hybrid single point of the defect in the dipole's cell, with a search for lower electronic states, in our DFT code (576 atoms): 65 s on one H200.", "dielectric-dependent r²SCAN hybrid single point of the host alone in the dipole's cell, with a search for lower electronic states, in our DFT code (576 atoms): 66 s on one H200.", "r²SCAN relaxation of the host alone in the perfect supercell, with a search for lower electronic states, in our DFT code (576 atoms): 359 s on 32 vCPUs (AMD EPYC).", "r²SCAN relaxation of the defect in the perfect supercell, with a search for lower electronic states, in our DFT code, 3 runs (576 atoms): 361 to 497 s each on 32 vCPUs (AMD EPYC).", "HSE06 single point of the defect in the perfect supercell, with a search for lower electronic states, in our DFT code (576 atoms): 49 s on one H200.", "HSE06 single point of the host alone in the perfect supercell, with a search for lower electronic states, in our DFT code (576 atoms): 46 s on one H200.", "dielectric-dependent r²SCAN hybrid single point of the defect in the perfect supercell, with a search for lower electronic states, in our DFT code (576 atoms): 63 s on one H200.", "dielectric-dependent r²SCAN hybrid single point of the host alone in the perfect supercell, with a search for lower electronic states, in our DFT code (576 atoms): 62 s on one H200."]}